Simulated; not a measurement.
{"formula": "Zr2TaNi", "space_group": "P4/mmm", "property": "orbital make-up of the electronic states", "method": {"name": "r²SCAN, with Löwdin's projections of the states", "program": "our DFT code", "known_error": "In our tests on 61 crystals, our DFT code and VASP agreed within 0.05 eV on a centre and 1 point on a share nine times in ten, but another choice of orbitals often changes a share by 10 to 60% of itself, and typically moves a centre by 0.1 eV, or by 0.3 for an early metal's d and 0.7 for a metal's p."}, "notes": ["Our DFT code projects the states on free atoms' orbitals, made orthogonal by Löwdin's method, and our own script averages over energy, so counts and shares are approximate.", "A shell's centre is the mean energy of the middle 80% of its filled states, over all its element's atoms, and its marks are the means around their 10% and 90% points. Its count includes its share of the bonds, so a formally empty shell has one too.", "Energies are from the Fermi level, and states are counted down to −12 eV, or −17 for Zr 4d and Ta 5d. A shell may have gaps between its marks, so its centre is a mean and needn't be a level. Weight in a distant band can pull a mark far out, and the centre too.", "Densities of states are of both spins, and are converged to about 5%, except beside narrow peaks and in dips. Those at the Fermi level are averaged over about 0.1 eV, so beside a steep edge they take in its tail.", "The rest of the states lies in shells that aren't named, such as most elements' outer s, or in no orbital, as between the atoms. Most metals' empty p shells aren't projected on, so their neighbours' counts and shares take in part of that weight.", "These states are calculated without spin–orbit coupling, which would split Ta 5d."], "structure": {"cell": {"a": 3.109, "c": 7.621}, "sites": [["Zr", "2g", 0, 0, 0.2778], ["Ta", "1c", 0.5, 0.5, 0], ["Ni", "1d", 0.5, 0.5, 0.5]], "relaxed_in": "r²SCAN", "starting_structure": "a calculated one from the Alexandria database"}, "values": {"filled_shells": {"Zr 4d": {"electrons_per_atom": 3.1, "centre_eV": -2.14, "lower_mark_eV": -4.0, "upper_mark_eV": -0.4}, "Ta 5d": {"electrons_per_atom": 3.9, "centre_eV": -1.79, "lower_mark_eV": -3.4, "upper_mark_eV": -0.6}, "Ni 3d": {"electrons_per_atom": 8.8, "centre_eV": -2.22, "lower_mark_eV": -3.1, "upper_mark_eV": -1.0}}, "states_at_the_fermi_level_per_eV_per_atom": 0.74, "mean_states_per_eV_per_atom_in_ranges_from_the_fermi_level": {"−1.5 to 0 eV": 1.03, "−0.3 to 0 eV": 0.65, "0 to 0.3 eV": 0.78, "0 to 1.5 eV": 1.12}, "shares_at_the_fermi_level_percent": {"Zr 4d": 51, "Ta 5d": 20, "Ni 3d": 11, "the rest": 17}, "states_at_the_fermi_level_per_eV_per_atom_of_its_element": {"Zr 4d": 0.76, "Ta 5d": 0.58, "Ni 3d": 0.34}}, "ground_state": {"method": "r²SCAN", "program": "our DFT code", "energy_above_hull_meV_per_atom": 129, "magnetic_order": "none"}, "notes_on_the_results": {"notes": ["Within 1.5 eV of the Fermi level the density of states, per eV and atom and averaged over about 0.1 eV, is highest (1.68) at +0.85 eV. Within 1.5 eV of the Fermi level it is lowest (0.62) at −0.10 eV."]}, "run_times": {"this_property": ["Our DFT code, r²SCAN single point with density of states (4 atoms, 605 k-points, 3,969-point k-mesh for the density of states): 35 s on 4 vCPUs (Intel Xeon)."]}}